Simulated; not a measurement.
{"formula": "UP2S7", "space_group": "Fddd", "property": "effective masses", "method": {"name": "r²SCAN+rVV10 without spin–orbit coupling or phonons, as the bare bands' conductivity masses, averaged over each edge's carriers at 300 K", "program": "The DFT code and BoltzTraP2 26.3.1"}, "notes": ["A carrier's mass is the harmonic mean over directions.", "The distance to the next band is the least at one k-point, among the states within 0.1 eV of the edge.", "A density-of-states mass is that of one band with both spins which would hold as many carriers.", "The moments are held in their order, which a real crystal may have lost at 300 K. Another order, even of nearly the same energy, can halve or double a heavy mass.", "Values are capped at 50 mₑ. A heavier mass is only rough, and the interpolation's noise can make it far too light.", "In reality an actinide's 5f bands are much changed by spin–orbit coupling and by correlation, which are left out, so the figures for any edge that is made of them are only a rough guide.", "Coordinates of k are in the reciprocal axes of the conventional cell.", "The remaining notes are on the crystal's structure and ground state.", "A partly filled 5f shell has several states in r²SCAN, and a calculation can end in one that is up to 0.1 eV per atom above the lowest, with another gap and another ranking of the magnetic orders.", "The ground state's moments on uranium are the spins alone, without the orbital moments that spin–orbit coupling brings. The real moments on uranium, and their order, may be quite different, or they may vanish.", "r²SCAN puts the filled 5f levels of uranium too high and the empty ones too low, so the real gap may be much wider than r²SCAN's.", "With spin–orbit coupling a gap in r²SCAN+rVV10 is usually too narrow, so it needn't be nearer the real one than the gap without.", "r²SCAN+rVV10 can choose the wrong magnetic order, or give one to a crystal that really has none."], "caution": "Some of these results are doubtful; see the notes after them.", "values": {"electron_mass_mₑ": 38, "electron_masses_by_direction_mₑ": {"along b": 26, "along a": 35, "along c": "over 50"}, "electron_density_of_states_mass_mₑ": 9.6, "effective_density_of_conduction_states_at_300_K_per_cm3": 7.5e+20, "conduction_bottom_at": "Γ", "distance_to_the_next_conduction_band_of_its_spin_eV": 0.0, "distance_to_the_conduction_bottom_of_the_other_spin_eV": 0.88, "hole_mass_mₑ": 3.8, "hole_masses_by_direction_mₑ": {"along c": 3.1, "along b": 3.6, "along a": 5.3}, "hole_density_of_states_mass_mₑ": 1.8, "effective_density_of_valence_states_at_300_K_per_cm3": 6.1e+19, "valence_top_at": "Γ", "distance_to_the_next_valence_band_of_its_spin_eV": 0.0, "distance_to_the_valence_top_of_the_other_spin_eV": 0.74}, "structure": {"origin_choice": 2, "cell": {"a": 8.973, "b": 15.101, "c": 30.355}, "sites": [["U", "16g", 0.125, 0.125, 0.0137], ["P", "32h", 0.1166, 0.3188, 0.0692], ["S", "16f", 0.125, 0.4027, 0.125], ["S", "32h", 0.0352, 0.2773, 0.4232], ["S", "32h", 0.0662, 0.0063, 0.9431], ["S", "32h", 0.0879, 0.3427, 0.73]], "relaxed_in": "r²SCAN+rVV10", "starting_structure": "a measured one from the Crystallography Open Database"}, "ground_state": {"method": "r²SCAN+rVV10", "program": "dft", "energy_above_hull_meV_per_atom": 0, "magnetic_order": "ferromagnetic", "kind_of_order_is_decided_in_this_method": false}, "notes_on_the_results": {"notes": ["Electrons, whose edge lies at Γ: 26.5 mₑ along b, 34.7 along a and 82 along c, with a harmonic mean of 38.2. Their density-of-states mass, that of one band with both spins which would hold as many carriers as all their valleys do, is 9.64 mₑ. At the edge's own wavevector, the next band of its spin lies 0.01 eV higher. Among the states within 0.1 eV of the edge, that vertical distance falls to zero. The other spin's edge lies about 0.88 eV higher.", "HSE06 puts the conduction bottom at zone-boundary point k = (0, 1, 1), so the electrons' masses may differ from these.", "The gap of these bands, 0.69 eV, is well under HSE06's, 2.46, so their edges may be other states than the real ones, or have other shapes.", "The remaining notes are on the crystal's structure and ground state.", "The magnetic order is undecided, since the lowest states are too close to rank with confidence.", "The gap depends on the order: in r²SCAN+rVV10 and on the same k-points, another state, with opposed spins and no net moment, has a gap that is 0.07 eV wider.", "The ground state's band edges weren't searched for again with spin–orbit coupling, so its gap with that may be too wide."], "on_the_method": {"known_error": "We have no test on magnets or on bands as narrow as its electrons' and holes', whose masses depend strongly on the functional, and whose real carriers often hop as small polarons."}}, "run_times": {"this_property": ["r²SCAN+rVV10 single point with band energies, 7 runs (40 atoms, 48 k-points, spin-polarised): from 15 min to 19 min (both of those: bands at 160 k-points) on 16 vCPUs (AMD EPYC), summing to 1.9 h.", "BoltzTraP2, band interpolation and Boltzmann transport (40 atoms, 20 bands, 121 irreducible k-points): 6 s on 4 vCPUs (Intel Xeon).", "Together these used 31 vCPU-hours."]}}